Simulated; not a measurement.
{"property": "binding of a point defect to a dislocation", "host": "Si", "host_structure": "diamond-cubic", "dislocation": "perfect screw dislocation", "burgers_vector": "1/2⟨110⟩, 3.85 Å long", "line": "⟨110⟩", "form": "glide set, reconstructed with a double period, which in r²SCAN lies 0.08 eV/Å above the lowest form found", "defect": "Nb in place of Si", "series": ["Substitutes for Si, and its vacancy, at the perfect screw dislocation (glide set) in Si, by defect", "Nb in place of Si at the dislocations of Si, by dislocation", "Substitutional Nb at the perfect screw dislocation (glide set) in diamond-cubic elements, by host"], "definition": "The defect's energy in the perfect crystal less that at its best place found at the core, each over the same cell without it, so that a positive value means attraction. The defect is defined by the atoms added and removed, and may take any shape. The main value has the Fermi level at the middle of each method's own gap, and on each side the charge that HSE06 makes stable there, among those found. The cores' own bands keep their filling.", "cell": "A periodic cell of 576 atoms, 15.4 Å long along the line, has two straight dislocations of opposite sign. Each lies 19 Å from the nearest other, and the cell was strained to cancel its mean stress, except along the line. They were begun undissociated, and the cell is too small for widely split partials. One dislocation takes the defect.", "method": "Plane-wave PAW DFT in our DFT code, at 0 K, with no vibrations or spin–orbit coupling. Every run has a cutoff of 330 eV (the middle of its fade, and below the program's default for many elements) and Gaussian smearing of 0.01 eV. r²SCAN relaxed the structures, at its own lattice. The values in HSE06 and a dielectric-dependent r²SCAN hybrid (8.5% exact exchange, which is 1/ε∞ in r²SCAN) are single points on those. Each supercell's energy follows our DFT code's search for lower electronic states, magnetic ones included. The reference is a perfect supercell of 576 atoms with the same length along the line. Forces are under 0.02 eV/Å, at the k-point (¼, ¼, ¼). Charged cells have Kumagai and Oba's correction, with r²SCAN's static permittivity (a mean of 11.7), and the two cells are aligned by the potential at the atoms farthest from the cores. A charge counts only where our own test finds its carriers bound to the defect, and not spread through the cell or along a core. A carrier that only a hybrid's own relaxation would trap is missed.", "search": "At the core the learned potential PET-MAD made 63 relaxations, from unlike sites and from random leaps. At each charge of the main search another learned potential relaxed 43 starts. DFT relaxed 12 structures: the lowest of those and some sites picked for their strain or bonding, and at other charges its own lowest and some with a bond opened. The perfect crystal was searched likewise, with 9 in DFT.", "known_errors": "This kind of calculation missed its small check against measurements. In Si, r²SCAN binds neutral O 44% and neutral B 90% more strongly than measured, and neutral Au 53% more weakly, though measurements average over sites. A weaker check of sites, mostly against images of nitride alloys, passed with 9 of 10: in eight cases in GaN, AlN and diamond (four from one experiment) r²SCAN puts the solute on the observed side of the core, as its size alone would, and in GaN it picks the dislocation that gathers more Al, but not the one that gathers more Mg. Binding energies in other hosts, and the charge levels, are unchecked. In 15 repeats, a cell with 1.8 times the atoms changed r²SCAN's binding by 0.025 eV (3%) on average, and by up to 0.08 eV (20%) for a charged dopant in GaAs. In 5, a longer line changed it by 0.016 eV (1%) on average. In 29 random cases, two searches from different seeds, one twice as wide and neither with exchanges of atoms, gave main values within 0.05 eV in 25. For a vacancy and an interstitial in SiC they differed by 0.6 and 0.7 eV (19 and 66%). In 6 cases the energy at some charge differed by over 0.1 eV, so the other charges and the levels are less sure. On 67 bindings in 14 semiconductors, r²SCAN in VASP differed by 0.024 eV (2%) on average, and at most by 0.18 eV (43%), for Cu in InP. That leaves out five in which VASP ended in another spin state, and those in which it gave no value. In 58 tests of r²SCAN, PBEsol and RPBE on small cells, these settings gave forces within 0.5% of those at 600 eV with the default cores.", "charge": {"at_the_core": 0, "in_the_perfect_crystal": 0}, "binding_energy_eV": {"r²SCAN": 1.72, "HSE06": 1.76, "dielectric-dependent r²SCAN hybrid": 1.7}, "agreement": "All find attraction. They span 0.06 eV, or 3% of their mean size.", "by_charge": {"+1": {"r²SCAN at the core": "7 Si at 2.46–3.07 Å, 0.0 μB, but not stable while the clean core is neutral, so the core itself may hold these carriers", "r²SCAN in the perfect crystal": "4 Si at 2.46–2.78 Å, 0.0 μB"}, "0": {"r²SCAN at the core": "5 Si at 2.45–2.78 Å, 1.0 μB", "r²SCAN in the perfect crystal": "4 Si at 2.51–2.52 Å, 1.0 μB", "binding_eV": {"r²SCAN": 1.72, "HSE06": 1.76}}, "−1": {"r²SCAN at the core": "5 Si at 2.39–2.79 Å, 0.0 μB", "r²SCAN in the perfect crystal": "4 Si at 2.50 Å, 2.0 μB", "binding_eV": {"r²SCAN": 1.54, "HSE06": 1.55}}}, "charge_levels": {"about": "Transitions between the charges that count, in eV above the perfect crystal's valence edge, so with no shallow, hydrogen-like ones. HSE06 has only the charges that r²SCAN makes stable, or nearly so, in or near its gap, at the core or in the crystal. The core's are given only within the window in which the clean core stays neutral, as judged by the clean array's bands and by opening a bond to trap two carriers.", "r²SCAN": {"crystal's_gap": 0.77, "in_the_perfect_crystal": {"+1/0": 0.21, "0/−1": 0.39}, "window": [0.21, 0.57], "at_the_core": "none found", "binding_eV_with_the_Fermi_level_at_the_window's_ends": [1.72, 1.54]}, "HSE06": {"crystal's_gap": 1.15, "in_the_perfect_crystal": {"+1/0": 0.4, "0/−1": 0.66}, "window": [0.22, 0.95], "at_the_core": {"0/−1": 0.88}, "binding_eV_with_the_Fermi_level_at_the_window's_ends": [1.59, 1.55]}}, "by_place": {"about": "r²SCAN's binding at each unlike place that it relaxed, with the charge 0 there and in the perfect crystal.", "columns": ["x from the core's middle (Å)", "y", "the clean site's volume (% over the crystal's)", "nearest atoms", "binding (eV)"], "rows": [[-0.1, -1.1, 4.5, "5 Si at 2.45–2.78 Å", 1.72], [1.0, 0.4, 4.7, "5 Si at 2.44–2.79 Å", 1.69], [1.0, 3.7, 1.9, "5 Si at 2.48–2.73 Å", 1.54], [0.7, 1.4, 4.5, "7 Si at 2.47–3.03 Å", 1.24], [1.4, -0.5, 4.7, "6 Si at 2.47–2.86 Å", 1.24], [0.1, -2.7, 4.9, "5 Si at 2.48–2.75 Å", 1.18], [-3.4, 0.2, -3.7, "7 Si at 2.43–2.99 Å", 1.05], [-9.3, -9.8, 0.1, "4 Si at 2.51–2.52 Å", 0.05, "between the dislocations"]]}, "structures_in_r²SCAN": {"about": "Of the main states. Atoms are given in Å from the guest, with z along the line, and at the core y normal to {111}. The crystal's nearest neighbours are 2.36 Å apart. A Löwdin charge depends on its basis, and suits only a comparison of the two places.", "clean_core": {"period_ang": 7.7, "in_7.70_ang_of_line": {"rings_of_3_4_5_or_7_atoms": {"5": 4, "7": 8}, "atoms_without_their_four_usual_neighbours": {}}, "shortest_and_longest_bonds_ang": {"Si–Si": [2.29, 2.52]}, "least_and_greatest_bond_angle_deg": [92, 126]}, "at_the_core": {"ang_from_the_core's_middle": 1.1, "clean_site's_Voronoi_volume_percent_over_the_crystal's": 4.5, "clean_site's_neighbours": {"Si": 4}, "electron's_potential_energy_at_the_clean_site_over_the_far_atoms'_eV": -0.15, "nearest_atoms": "5 Si at 2.45–2.78 Å", "ang_off_its_site": 1.06, "host_atoms_that_moved_over_0.3_bonds": 0, "Lowdin_charge_e": 0.42, "moment_added_to_the_cell_muB": 1.0, "guest's_Hirshfeld_moment_muB": 0.63, "atoms": ["Nb 0.00 0.00 0.00", "Si 0.82 -1.72 -1.54", "Si -0.40 1.59 -1.87", "Si 0.91 0.64 2.38", "Si -2.57 0.73 -0.57", "Si 2.46 1.22 -0.46", "Si 0.78 -1.72 2.43", "Si -2.62 -1.62 -0.10", "Si 1.92 -2.49 0.53", "Si -1.46 -2.42 -1.93", "Si -1.46 -2.41 1.96", "Si -0.73 1.62 3.67", "Si -0.58 3.88 -1.40"]}, "in_the_perfect_crystal": {"nearest_atoms": "4 Si at 2.51–2.52 Å", "ang_off_its_site": 0.0, "host_atoms_that_moved_over_0.3_bonds": 0, "Lowdin_charge_e": 0.6, "moment_added_to_the_cell_muB": 1.0, "guest's_Hirshfeld_moment_muB": 0.73, "relaxation_volume_from_the_cell's_pressure_ang3": 10.0, "atoms": ["Nb 0.00 0.00 0.00", "Si 1.20 -0.85 -2.04", "Si 1.20 -0.85 2.04", "Si -0.01 2.51 0.00", "Si -2.38 -0.82 0.00", "Si -0.01 0.00 -3.86", "Si -0.01 0.01 3.87", "Si 2.25 3.15 0.00", "Si -2.22 -3.17 0.00", "Si -1.13 3.18 -1.95", "Si -3.38 0.01 1.95", "Si -3.38 0.01 -1.95", "Si -1.13 3.18 1.95", "Si 3.39 -0.01 -1.94", "Si 1.13 -3.19 1.94", "Si 3.39 -0.01 1.95", "Si 1.14 -3.19 -1.95"]}}, "run_times": ["r²SCAN relaxation of the host alone in the dipole's cell, with a search for lower electronic states, in our DFT code (576 atoms): 301 s on 32 vCPUs (AMD EPYC).", "a search of a defect's sites and shapes, with the learned potential PET-MAD, 2 runs (576 atoms): 189 to 294 s each on 16 vCPUs (AMD EPYC).", "r²SCAN relaxation of the defect in the dipole's cell, with a search for lower electronic states, in our DFT code, 12 runs (576 atoms): 50 to 68 s each on one H100.", "relaxations with a learned potential, and not DFT, 6 runs (576 atoms): 5 to 9 s each on one shared H100.", "r²SCAN relaxation of the host after the guest has left, in the dipole's cell, with a search for lower electronic states, in our DFT code, 3 runs (576 atoms): 29 to 36 s each on one H100.", "HSE06 single point of the defect in the dipole's cell, with a search for lower electronic states, in our DFT code, 3 runs (576 atoms): 65 to 121 s each on one H100.", "HSE06 single point of the host alone in the dipole's cell, with a search for lower electronic states, in our DFT code (576 atoms): 44 s on one H200.", "r²SCAN relaxation of carriers that the clean core traps, in the dipole's cell, with a search for lower electronic states, in our DFT code, 2 runs (576 atoms): 362 to 719 s each on 32 vCPUs (AMD EPYC).", "dielectric-dependent r²SCAN hybrid single point of the defect in the dipole's cell, with a search for lower electronic states, in our DFT code (576 atoms): 76 s on one H100.", "dielectric-dependent r²SCAN hybrid single point of the host alone in the dipole's cell, with a search for lower electronic states, in our DFT code (576 atoms): 59 s on one H200.", "r²SCAN relaxation of the host alone in the perfect supercell, with a search for lower electronic states, in our DFT code (576 atoms): 321 s on 32 vCPUs (AMD EPYC).", "r²SCAN relaxation of the defect in the perfect supercell, with a search for lower electronic states, in our DFT code, 8 runs (576 atoms): 796 to 2,821 s each on 32 vCPUs (AMD EPYC).", "r²SCAN relaxation of the defect in the perfect supercell, with a search for lower electronic states, in our DFT code (576 atoms): 119 s on one H100.", "HSE06 single point of the defect in the perfect supercell, with a search for lower electronic states, in our DFT code, 2 runs (576 atoms): 51 to 180 s each on one H200.", "HSE06 single point of the host alone in the perfect supercell, with a search for lower electronic states, in our DFT code (576 atoms): 47 s on one H100.", "HSE06 single point of the defect in the perfect supercell, with a search for lower electronic states, in our DFT code (576 atoms): 156 s on one H100.", "dielectric-dependent r²SCAN hybrid single point of the defect in the perfect supercell, with a search for lower electronic states, in our DFT code (576 atoms): 182 s on one H200.", "dielectric-dependent r²SCAN hybrid single point of the host alone in the perfect supercell, with a search for lower electronic states, in our DFT code (576 atoms): 56 s on one H200."]}